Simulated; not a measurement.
{"formula": "LiCeIrH6", "space_group": "F-43m", "property": "magnetic ground state among collinear orders", "method": {"name": "r²SCAN", "program": "dft", "known_error": "On compounds of Ce, Yb and the actinides in our tests, it told rightly whether a magnet has a net moment or is an antiferromagnet in 29 of 41, and gave moments to 30 of 43 that have no magnetic order. Its competing phases and elements may have used any of our builds. Put on one zero, their energies agreed within 0.13 meV per atom in nine of ten, but about one magnetic run in fifty ended in another state."}, "notes": ["The moments are spins alone, and a site's is that within a sphere whose radius is about 0.4 of its atom's shortest bond.", "The values with spin–orbit coupling rest on a further run, with no atom moved and the spins started along c. All the others leave it out. A small change in Ce's spin doesn't show that the coupling matters little.", "r²SCAN leaves the 4f electron of trivalent Ce at the Fermi level, which can make an insulator a metal. A partly filled 4f shell has several states in r²SCAN, and a calculation can end in one that is up to 0.1 eV per atom above the lowest.", "r²SCAN can give a metal moments that are too large, or that the real one lacks, and can choose the wrong order.", "The moment on Ce is the spin alone, without the orbital moment, which opposes the spin and is usually larger."], "caution": "Some of these results are doubtful; see the notes after them.", "values": {"magnetic_order": "antiferromagnetic", "kind_of_order_is_decided_in_this_method": true, "net_moment_μB_per_formula_unit": 0.0, "site_moments_μB": {"Ce": [1.09, -1.09]}, "with_spin_orbit": {"sizes_of_spin_moments_μB": {"Ce": 1.07}}, "without_it_on_the_same_k_points": {"sizes_of_spin_moments_μB": {"Ce": 1.09}}, "list_of_orders": [{"order": "the ground state's order (spins opposed in 2/3 of the Ce–Ce pairs at 5.09 Å and none at 7.20 Å)", "energy_meV_per_magnetic_atom": -5.1}, {"order": "spins opposed in half of the Ce–Ce pairs at 5.09 Å and all at 7.20 Å", "energy_meV_per_magnetic_atom": -4.2}, {"order": "spins opposed in 2/3 of the Ce–Ce pairs at 5.09 Å and 1/3 at 7.20 Å", "energy_meV_per_magnetic_atom": -2.7}, {"order": "parallel spins", "energy_meV_per_magnetic_atom": 0}]}, "structure": {"cell": {"a": 7.196}, "sites": [["Li", "4a", 0, 0, 0], ["Ce", "4b", 0.5, 0.5, 0.5], ["Ir", "4c", 0.25, 0.25, 0.25], ["H", "24g", 0.0137, 0.25, 0.25]], "relaxed_in": "r²SCAN", "starting_structure": "a calculated one, made by putting other elements into a structure from the Materials Project or the Crystallography Open Database and relaxing it with the learned potential PET-OMat"}, "ground_state": {"method": "r²SCAN", "program": "dft", "energy_above_hull_meV_per_atom": 35}, "notes_on_the_results": {"notes": ["By their coarse meshes of k-points, the list's energies can be several meV off.", "Spins are opposed in 2/3 of the Ce–Ce pairs at 5.09 Å and in none at 7.20 Å. The spins form alternating (100) layers, 3.6 Å apart.", "This is the lowest state found from five collinear starts. The list's distances and energies, per Ce, are from rougher runs with fewer k-points, on the structure relaxed from parallel spins. With the full k-points, and relaxed only where that promised a gain, this state lies 6.9 meV per Ce below parallel spins. Relaxing this order promised next to no gain, so its structure is the one to which the parallel start relaxed. The list leaves out the state without moments, which lies at +505."]}}